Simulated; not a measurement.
{"formula": "CrHf3S6", "space_group": "R-3", "property": "band gap", "method": {"name": "HSE06, without phonons or spin–orbit coupling", "program": "dft", "known_error": "In our tests HSE06 left no gap in two magnets that are measured to have one of about 1 eV or more."}, "notes": ["The calculation keeps the crystal's symmetry, so it could miss a gap that needs orbitals or charges to order, or atoms to pair.", "The remaining notes are on the crystal's structure and ground state.", "Without a U, r²SCAN can turn an insulating sulfide or selenide with moments into a metal, as r²SCAN did GaV₄S₈ in our tests, though most such metals had no gap in HSE06 either.", "r²SCAN can give a metal moments that are too large, or that the real one lacks, and can choose the wrong order.", "r²SCAN puts the magnetic metals Cr, Fe and Co too low in energy beside many of their compounds, so this crystal's energy above the hull may be too high."], "structure": {"cell": {"a": 6.2, "c": 18.274}, "sites": [["Cr", "3a", 0, 0, 0], ["Hf", "3b", 0, 0, 0.5], ["Hf", "6c", 0, 0, 0.1727], ["S", "18f", 0.0044, 0.3286, 0.0843]], "relaxed_in": "r²SCAN", "starting_structure": "a calculated one from the Alexandria database"}, "values": {"band_gap_eV": 0.0}, "ground_state": {"method": "r²SCAN", "program": "dft", "energy_above_hull_meV_per_atom": 6, "band_gap_eV": 0.0, "band_gap_with_spin_orbit_eV": 0.0, "magnetic_order": "antiferromagnetic"}, "run_times": {"this_property": ["HSE06 single point with band energies, 2 runs (20 atoms, 49 k-points, bands at 6 k-points, spin-polarised): 92 s to 2.0 min each on 32 vCPUs (AMD EPYC).", "PBEsol+U single point, 2 runs (20 atoms, 16 k-points, spin-polarised): 12 to 14 s each on 4 vCPUs (AMD EPYC).", "PBEsol+U search for the lowest filling of the orbitals (20 atoms, 16 k-points, spin-polarised, light settings): 17 s on 4 vCPUs (AMD EPYC).", "Together these used 1.9 vCPU-hours."]}}